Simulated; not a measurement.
{"formula": "SrZn2F6", "space_group": "P-31m", "property": "spin–orbit splittings at the band edges", "method": {"name": "r²SCAN with spin–orbit coupling", "program": "dft", "known_error": "In our tests on 11 semiconductors with no atom heavier than tellurium, r²SCAN's split-off energies were typically 5% under the measured ones (in Carrier and Wei, arXiv:cond-mat/0403409), while its gaps are usually too narrow, and its spin splittings have had only one test against measurement (Sakano et al., arXiv:1205.3005)."}, "notes": ["The bands, and so the gap, were made self-consistent with spin–orbit coupling, with no atom moved.", "The crystal has an inversion, which with time reversal keeps every level twofold, so no band's spins are split.", "Coordinates of k are in the reciprocal axes of the conventional cell.", "The remaining notes are on the crystal's structure and ground state.", "The gap of a halide in r²SCAN is typically 25 to 35% too narrow, by our tests."], "values": {"r²SCAN_gap_without_the_coupling_eV": 5.37, "r²SCAN_gap_with_the_coupling_eV": 5.36, "valence_top_at": "near k = (0.67, −0.33, 0.08)", "conduction_bottom_at": "Γ", "valence_spin_splitting_meV": 0, "valence_spin_splitting_coefficient_α_eV_Å": 0, "conduction_spin_splitting_meV": 0, "conduction_spin_splitting_coefficient_α_eV_Å": 0}, "structure": {"cell": {"a": 5.308, "c": 5.215}, "sites": [["Sr", "1a", 0, 0, 0], ["Zn", "2d", "1/3", "2/3", 0.5], ["F", "6k", 0.3648, 0, 0.2853]], "relaxed_in": "r²SCAN", "starting_structure": "a calculated one from the Alexandria database"}, "ground_state": {"method": "r²SCAN", "program": "dft", "energy_above_hull_meV_per_atom": 13, "magnetic_order": "none"}, "notes_on_the_results": {"notes": ["Without the coupling, neither edge is a threefold level that lies clear of the other bands, so no split-off energy is given."]}, "run_times": {"this_property": ["r²SCAN+SOC single point with band energies (9 atoms, 81 k-points, with a search for the band edges over many further k-points): 6 s on 16 vCPUs (AMD EPYC)."]}}